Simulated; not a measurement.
{"formula": "YP5O14", "space_group": "C2/c", "property": "elastic stiffness", "method": {"name": "r²SCAN, from the stresses under strains of about 1% with the atoms relaxed, at 0 K", "program": "dft", "known_error": "In our tests of r²SCAN on semiconductors and insulators without moments, the bulk modulus was typically 6% from the measured one (167 crystals), and the shear modulus 4%, mostly too high (57)."}, "notes": ["The constants are the independent ones, in Voigt's notation, with x along a and y in the plane of a and b.", "The first three moduli are a polycrystal's, as Hill's means of Reuss's and Voigt's bounds, and they give the sound speeds and the Debye temperature. The hydrostatic bulk modulus is a single crystal's, in the limit of zero pressure. The minimum conductivity is Cahill's estimate of what vibrations alone would carry in the same solid fully disordered, at high temperature, and isn't the crystal's.", "An elastically stable crystal can still have unstable vibrations.", "The remaining notes are on the crystal's structure and ground state.", "The gap in r²SCAN is typically 20 to 30% too narrow, by our tests."], "values": {"bulk_modulus_GPa": 61.6, "shear_modulus_GPa": 37.5, "young_modulus_GPa": 93.5, "poisson_ratio": 0.25, "elastically_stable": true, "elastic_constants_GPa": {"C11": 115, "C12": 41.4, "C13": 37.6, "C22": 97.5, "C23": 40.3, "C33": 113, "C44": 38.1, "C55": 43.4, "C66": 44.2, "C15": 18.0, "C25": -3.1, "C35": 14.4, "C46": 6.4}, "density_g_per_cm3": 3.02, "hydrostatic_bulk_modulus_GPa": 60.5, "bulk_modulus_bounds_GPa": [60.5, 62.7], "shear_modulus_bounds_GPa": [36.0, 38.9], "universal_anisotropy_index": 0.43, "bulk_over_shear_modulus": 1.64, "young_moduli_along_x_y_z_GPa": [86.9, 72.0, 88.8], "linear_compressibilities_along_x_y_z_per_TPa": [5.48, 5.53, 5.52], "longitudinal_sound_speed_km_per_s": 6.08, "transverse_sound_speed_km_per_s": 3.52, "mean_sound_speed_km_per_s": 3.91, "debye_temperature_K": 497, "minimum_lattice_thermal_conductivity_W_per_m_K": 1.3}, "structure": {"cell": {"a": 12.919, "b": 12.791, "c": 12.467, "beta": 91.43}, "sites": [["Y", "4e", 0, 0.0201, 0.25], ["Y", "4e", 0, 0.4684, 0.25], ["P", "8f", 0.0239, 0.3486, 0.5336], ["P", "8f", 0.146, 0.034, 0.9996], ["P", "8f", 0.1488, 0.1683, 0.6029], ["P", "8f", 0.1779, 0.2483, 0.2605], ["P", "8f", 0.1823, 0.3632, 0.8906], ["O", "8f", 0.0239, 0.3983, 0.4273], ["O", "8f", 0.0602, 0.4028, 0.6327], ["O", "8f", 0.0769, 0.0655, 0.087], ["O", "8f", 0.0855, 0.2393, 0.5223], ["O", "8f", 0.0899, 0.1287, 0.693], ["O", "8f", 0.0918, 0.3019, 0.9437], ["O", "8f", 0.113, 0.038, 0.8863], ["O", "8f", 0.1161, 0.1549, 0.2844], ["O", "8f", 0.1291, 0.3491, 0.2322], ["O", "8f", 0.1527, 0.4516, 0.8219], ["O", "8f", 0.1935, 0.0822, 0.5273], ["O", "8f", 0.2419, 0.2731, 0.8348], ["O", "8f", 0.2441, 0.2375, 0.636], ["O", "8f", 0.2496, 0.3966, 0.9916]], "relaxed_in": "r²SCAN", "starting_structure": "a calculated one from the Materials Project"}, "ground_state": {"method": "r²SCAN", "program": "dft", "energy_above_hull_meV_per_atom": 0, "magnetic_order": "none"}, "run_times": {"this_property": ["r²SCAN relaxation in a fixed cell for the elastic constants, 9 runs (80 atoms, 24 k-points): from 29 s (2 steps) to 1.9 min (8 steps) on 16 vCPUs (AMD EPYC), summing to 12 min."]}}